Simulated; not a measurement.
{"series": "Responses to fields and strains: Wurtzites with 6 Hf on cation sites and 2 cation vacancies, in a cell of 48 formula units, stress-free", "what_changes": "the host", "about": "These values are gathered from the members' own records, and the series may have further members that aren't given here. A pair of members is compared in the methods that have both. The methods disagree on it if two put it in opposite orders, each by more than any stated margin, and it's otherwise too close to tell if one is within that margin. Signs are counted likewise. A percentage is null where the mean size is within the margin. Agreement between methods doesn't show that they're right.", "quantities": [{"quantity": "the wurtzite phase's static permittivity along c", "methods_and_checks": [{"for": ["AlN", "Al0.75Sc0.25N", "Al0.67Sc0.33N"], "about": "DFT, for one domain at 0 K, from structures that the learned potential PET-MAD proposed. Each functional has its own relaxations. Against measurements, the static permittivity of stress-free cells in r²SCAN+rVV10 had errors of −35 to +15% (9 values) in AlN and its alloys."}, {"for": ["GaN"], "about": "DFT, for one domain at 0 K, from structures that the learned potential PET-MAD proposed. Each functional has its own relaxations. Against measurements, the static permittivity of stress-free cells in r²SCAN+rVV10 had errors of +0 to +1% (2 values) in GaN."}], "members": [{"member": "AlN", "r²SCAN+rVV10": 12.9, "r²SCAN": 12.77, "PBEsol": 14.0, "LDA": 13.86, "HSE06": 12.88}, {"member": "GaN", "r²SCAN+rVV10": 14.98, "r²SCAN": 16.0, "PBEsol": 16.29, "LDA": 15.06, "HSE06": 15.38}, {"member": "Al0.75Sc0.25N", "r²SCAN+rVV10": 17.15, "r²SCAN": 17.25, "PBEsol": 18.93, "LDA": 18.65, "HSE06": 17.03}, {"member": "Al0.67Sc0.33N", "r²SCAN+rVV10": 19.16, "r²SCAN": 18.99, "PBEsol": 22.42, "LDA": 22.88, "HSE06": 19.07}], "agreement": {"margin": 0.05, "all methods": {"on_each_member's_sign": {"agree": 4, "disagree": 0}, "on_each_pair's_order": {"agree": 6, "disagree": 0}}, "r²SCAN against r²SCAN+rVV10": {"on_each_member's_sign": {"agree": 4, "disagree": 0}, "on_each_pair's_order": {"agree": 6, "disagree": 0}, "mean_difference": 0.205, "mean_absolute_difference_as_percent_of_the_mean_size": 2.2, "mean_absolute_difference_in_changes_between_members_as_percent_of_their_mean_size": 18.1}, "PBEsol against r²SCAN+rVV10": {"on_each_member's_sign": {"agree": 4, "disagree": 0}, "on_each_pair's_order": {"agree": 6, "disagree": 0}, "mean_difference": 1.86, "mean_absolute_difference_as_percent_of_the_mean_size": 11.6, "mean_absolute_difference_in_changes_between_members_as_percent_of_their_mean_size": 33.2}, "LDA against r²SCAN+rVV10": {"on_each_member's_sign": {"agree": 4, "disagree": 0}, "on_each_pair's_order": {"agree": 6, "disagree": 0}, "mean_difference": 1.56, "mean_absolute_difference_as_percent_of_the_mean_size": 9.8, "mean_absolute_difference_in_changes_between_members_as_percent_of_their_mean_size": 54.7}, "HSE06 against r²SCAN+rVV10": {"on_each_member's_sign": {"agree": 4, "disagree": 0}, "on_each_pair's_order": {"agree": 6, "disagree": 0}, "mean_difference": 0.0425, "mean_absolute_difference_as_percent_of_the_mean_size": 1.0, "mean_absolute_difference_in_changes_between_members_as_percent_of_their_mean_size": 7.8}}}, {"quantity": "the wurtzite phase's e33, in C/m²", "methods_and_checks": [{"for": ["AlN", "Al0.75Sc0.25N", "Al0.67Sc0.33N"], "about": "DFT, for one domain at 0 K, from structures that the learned potential PET-MAD proposed. Each functional has its own relaxations. Against measurements, the constants e of stress-free cells in r²SCAN+rVV10 had errors of −13 to +24% (14 values) in AlN and its alloys."}, {"for": ["GaN"], "about": "DFT, for one domain at 0 K, from structures that the learned potential PET-MAD proposed. Each functional has its own relaxations. This quantity wasn't checked against measurements in GaN."}], "members": [{"member": "AlN", "r²SCAN+rVV10": 2.42, "r²SCAN": 2.3, "PBEsol": 2.58, "LDA": 2.69, "HSE06": 2.45}, {"member": "GaN", "r²SCAN+rVV10": 1.44, "r²SCAN": 1.37, "PBEsol": 1.3, "LDA": 1.39, "HSE06": 1.39}, {"member": "Al0.75Sc0.25N", "r²SCAN+rVV10": 3.09, "r²SCAN": 3.02, "PBEsol": 3.43, "LDA": 3.58, "HSE06": 3.12}, {"member": "Al0.67Sc0.33N", "r²SCAN+rVV10": 3.42, "r²SCAN": 3.29, "PBEsol": 4.01, "LDA": 4.32, "HSE06": 3.44}], "agreement": {"margin": 0.015, "all methods": {"on_each_member's_sign": {"agree": 4, "disagree": 0}, "on_each_pair's_order": {"agree": 6, "disagree": 0}}, "r²SCAN against r²SCAN+rVV10": {"on_each_member's_sign": {"agree": 4, "disagree": 0}, "on_each_pair's_order": {"agree": 6, "disagree": 0}, "mean_difference": -0.0975, "mean_absolute_difference_as_percent_of_the_mean_size": 3.8, "mean_absolute_difference_in_changes_between_members_as_percent_of_their_mean_size": 3.5}, "PBEsol against r²SCAN+rVV10": {"on_each_member's_sign": {"agree": 4, "disagree": 0}, "on_each_pair's_order": {"agree": 6, "disagree": 0}, "mean_difference": 0.238, "mean_absolute_difference_as_percent_of_the_mean_size": 11.9, "mean_absolute_difference_in_changes_between_members_as_percent_of_their_mean_size": 35.9}, "LDA against r²SCAN+rVV10": {"on_each_member's_sign": {"agree": 4, "disagree": 0}, "on_each_pair's_order": {"agree": 6, "disagree": 0}, "mean_difference": 0.403, "mean_absolute_difference_as_percent_of_the_mean_size": 16.5, "mean_absolute_difference_in_changes_between_members_as_percent_of_their_mean_size": 46.4}, "HSE06 against r²SCAN+rVV10": {"on_each_member's_sign": {"agree": 4, "disagree": 0}, "on_each_pair's_order": {"agree": 6, "disagree": 0}, "mean_difference": 0.0075, "mean_absolute_difference_as_percent_of_the_mean_size": 1.3, "mean_absolute_difference_in_changes_between_members_as_percent_of_their_mean_size": 3.8}}}, {"quantity": "the wurtzite phase's d33 with its plane clamped, in pm/V", "methods_and_checks": [{"for": ["AlN", "Al0.75Sc0.25N", "Al0.67Sc0.33N"], "about": "DFT, for one domain at 0 K, from structures that the learned potential PET-MAD proposed. Each functional has its own relaxations. Against measurements, the constants d of stress-free cells in r²SCAN+rVV10 had errors of −22 to +28% (9 values) in AlN and its alloys."}, {"for": ["GaN"], "about": "DFT, for one domain at 0 K, from structures that the learned potential PET-MAD proposed. Each functional has its own relaxations. This quantity wasn't checked against measurements in GaN."}], "members": [{"member": "AlN", "r²SCAN+rVV10": 9.2, "r²SCAN": 8.69, "PBEsol": 10.97, "LDA": 10.93, "HSE06": 9.52}, {"member": "GaN", "r²SCAN+rVV10": 4.93, "r²SCAN": 4.69, "PBEsol": 4.74, "LDA": 4.81, "HSE06": 4.79}, {"member": "Al0.75Sc0.25N", "r²SCAN+rVV10": 15.98, "r²SCAN": 15.6, "PBEsol": 20.75, "LDA": 20.95, "HSE06": 16.44}, {"member": "Al0.67Sc0.33N", "r²SCAN+rVV10": 20.24, "r²SCAN": 19.27, "PBEsol": 29.15, "LDA": 31.26, "HSE06": 20.78}], "agreement": {"margin": 0.05, "all methods": {"on_each_member's_sign": {"agree": 4, "disagree": 0}, "on_each_pair's_order": {"agree": 6, "disagree": 0}}, "r²SCAN against r²SCAN+rVV10": {"on_each_member's_sign": {"agree": 4, "disagree": 0}, "on_each_pair's_order": {"agree": 6, "disagree": 0}, "mean_difference": -0.525, "mean_absolute_difference_as_percent_of_the_mean_size": 4.2, "mean_absolute_difference_in_changes_between_members_as_percent_of_their_mean_size": 4.4}, "PBEsol against r²SCAN+rVV10": {"on_each_member's_sign": {"agree": 4, "disagree": 0}, "on_each_pair's_order": {"agree": 6, "disagree": 0}, "mean_difference": 3.82, "mean_absolute_difference_as_percent_of_the_mean_size": 31.1, "mean_absolute_difference_in_changes_between_members_as_percent_of_their_mean_size": 57.5}, "LDA against r²SCAN+rVV10": {"on_each_member's_sign": {"agree": 4, "disagree": 0}, "on_each_pair's_order": {"agree": 6, "disagree": 0}, "mean_difference": 4.4, "mean_absolute_difference_as_percent_of_the_mean_size": 35.4, "mean_absolute_difference_in_changes_between_members_as_percent_of_their_mean_size": 69.6}, "HSE06 against r²SCAN+rVV10": {"on_each_member's_sign": {"agree": 4, "disagree": 0}, "on_each_pair's_order": {"agree": 6, "disagree": 0}, "mean_difference": 0.295, "mean_absolute_difference_as_percent_of_the_mean_size": 2.9, "mean_absolute_difference_in_changes_between_members_as_percent_of_their_mean_size": 4.1}}}, {"quantity": "the wurtzite phase's thickness coupling kt², in %", "methods_and_checks": [{"for": ["AlN", "Al0.75Sc0.25N", "Al0.67Sc0.33N"], "about": "DFT, for one domain at 0 K, from structures that the learned potential PET-MAD proposed. Each functional has its own relaxations. Against measurements, the coupling of stress-free cells in r²SCAN+rVV10 had errors of −4 to +94% (7 values) in AlN and its alloys."}, {"for": ["GaN"], "about": "DFT, for one domain at 0 K, from structures that the learned potential PET-MAD proposed. Each functional has its own relaxations. This quantity wasn't checked against measurements in GaN."}], "members": [{"member": "AlN", "r²SCAN+rVV10": 16.3, "r²SCAN": 15.0, "PBEsol": 18.6, "LDA": 19.3, "HSE06": 17.0}, {"member": "GaN", "r²SCAN+rVV10": 5.1, "r²SCAN": 4.3, "PBEsol": 4.1, "LDA": 4.8, "HSE06": 4.7}, {"member": "Al0.75Sc0.25N", "r²SCAN+rVV10": 24.5, "r²SCAN": 23.6, "PBEsol": 29.8, "LDA": 31.2, "HSE06": 25.4}, {"member": "Al0.67Sc0.33N", "r²SCAN+rVV10": 29.0, "r²SCAN": 27.4, "PBEsol": 37.1, "LDA": 40.0, "HSE06": 29.8}], "agreement": {"margin": 0.15, "all methods": {"on_each_member's_sign": {"agree": 4, "disagree": 0}, "on_each_pair's_order": {"agree": 6, "disagree": 0}}, "r²SCAN against r²SCAN+rVV10": {"on_each_member's_sign": {"agree": 4, "disagree": 0}, "on_each_pair's_order": {"agree": 6, "disagree": 0}, "mean_difference": -1.15, "mean_absolute_difference_as_percent_of_the_mean_size": 6.1, "mean_absolute_difference_in_changes_between_members_as_percent_of_their_mean_size": 3.5}, "PBEsol against r²SCAN+rVV10": {"on_each_member's_sign": {"agree": 4, "disagree": 0}, "on_each_pair's_order": {"agree": 6, "disagree": 0}, "mean_difference": 3.68, "mean_absolute_difference_as_percent_of_the_mean_size": 22.3, "mean_absolute_difference_in_changes_between_members_as_percent_of_their_mean_size": 37.9}, "LDA against r²SCAN+rVV10": {"on_each_member's_sign": {"agree": 4, "disagree": 0}, "on_each_pair's_order": {"agree": 6, "disagree": 0}, "mean_difference": 5.1, "mean_absolute_difference_as_percent_of_the_mean_size": 28.0, "mean_absolute_difference_in_changes_between_members_as_percent_of_their_mean_size": 47.1}, "HSE06 against r²SCAN+rVV10": {"on_each_member's_sign": {"agree": 4, "disagree": 0}, "on_each_pair's_order": {"agree": 6, "disagree": 0}, "mean_difference": 0.5, "mean_absolute_difference_as_percent_of_the_mean_size": 3.7, "mean_absolute_difference_in_changes_between_members_as_percent_of_their_mean_size": 5.0}}}, {"quantity": "the wurtzite phase's C33, in GPa", "methods_and_checks": [{"for": ["AlN", "Al0.75Sc0.25N", "Al0.67Sc0.33N"], "about": "DFT, for one domain at 0 K, from structures that the learned potential PET-MAD proposed. Each functional has its own relaxations. Against measurements, the stiffness of stress-free cells in r²SCAN+rVV10 had errors of −16 to +14% (19 values) in AlN and its alloys."}, {"for": ["GaN"], "about": "DFT, for one domain at 0 K, from structures that the learned potential PET-MAD proposed. Each functional has its own relaxations. Against measurements, the stiffness of stress-free cells in r²SCAN+rVV10 had errors of −2 to +5% (5 values) in GaN."}], "members": [{"member": "AlN", "r²SCAN+rVV10": 263.0, "r²SCAN": 264.0, "PBEsol": 235.0, "LDA": 246.0, "HSE06": 257.0}, {"member": "GaN", "r²SCAN+rVV10": 291.0, "r²SCAN": 292.0, "PBEsol": 275.0, "LDA": 290.0, "HSE06": 291.0}, {"member": "Al0.75Sc0.25N", "r²SCAN+rVV10": 194.0, "r²SCAN": 194.0, "PBEsol": 165.0, "LDA": 171.0, "HSE06": 190.0}, {"member": "Al0.67Sc0.33N", "r²SCAN+rVV10": 169.0, "r²SCAN": 171.0, "PBEsol": 138.0, "LDA": 138.0, "HSE06": 166.0}], "agreement": {"margin": 1.5, "all methods": {"on_each_member's_sign": {"agree": 4, "disagree": 0}, "on_each_pair's_order": {"agree": 6, "disagree": 0}}, "r²SCAN against r²SCAN+rVV10": {"on_each_member's_sign": {"agree": 4, "disagree": 0}, "on_each_pair's_order": {"agree": 6, "disagree": 0}, "mean_difference": 1.0, "mean_absolute_difference_as_percent_of_the_mean_size": 0.4, "mean_absolute_difference_in_changes_between_members_as_percent_of_their_mean_size": 1.4}, "PBEsol against r²SCAN+rVV10": {"on_each_member's_sign": {"agree": 4, "disagree": 0}, "on_each_pair's_order": {"agree": 6, "disagree": 0}, "mean_difference": -26.0, "mean_absolute_difference_as_percent_of_the_mean_size": 11.3, "mean_absolute_difference_in_changes_between_members_as_percent_of_their_mean_size": 10.6}, "LDA against r²SCAN+rVV10": {"on_each_member's_sign": {"agree": 4, "disagree": 0}, "on_each_pair's_order": {"agree": 6, "disagree": 0}, "mean_difference": -18.0, "mean_absolute_difference_as_percent_of_the_mean_size": 7.9, "mean_absolute_difference_in_changes_between_members_as_percent_of_their_mean_size": 22.1}, "HSE06 against r²SCAN+rVV10": {"on_each_member's_sign": {"agree": 4, "disagree": 0}, "on_each_pair's_order": {"agree": 6, "disagree": 0}, "mean_difference": -3.25, "mean_absolute_difference_as_percent_of_the_mean_size": 1.4, "mean_absolute_difference_in_changes_between_members_as_percent_of_their_mean_size": 4.4}}}]}